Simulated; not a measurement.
{"formula": "K2Ag2GeBr6", "space_group": "C2/m", "property": "refractive index and optical absorption", "method": {"name": "r²SCAN+rVV10 by independent particles, moved to HSE06's gap, without excitons, local fields, phonons or spin–orbit coupling", "program": "dft", "known_error": "In our tests on 54 crystals with direct gaps over 1.2 eV, it missed the refractive index measured below the gap by 3% on average, while Abbe numbers were about a quarter too high, and absorption near the edge was often only half the measured."}, "notes": ["The onsets share the error of HSE06's gap. In our tests on 80 compounds of Cu or Ag, HSE06 missed the measured gap by 0.35 eV on average, and was usually too narrow.", "Coordinates of k are in the reciprocal axes of the conventional cell.", "The remaining notes are on the crystal's structure and ground state.", "r²SCAN+rVV10 puts Cu's and Ag's filled d levels too high, so such a compound's gap is typically 1 to 2 eV too narrow, and can close."], "values": {"refractive_index_at_long_wavelengths": 2.06, "electronic_permittivity": 4.23, "refractive_index_at_589_nm": 2.18, "refractive_index_at_589_nm_by_polarisation": {"at 5° from c": 2.13, "along b": 2.16, "nearly perpendicular to the bc plane": 2.26}, "birefringence_at_long_wavelengths": 0.101, "birefringence_at_589_nm": 0.123, "abbe_number": 9.2, "onset_of_direct_absorption_at_1_per_μm_eV": 2.8, "onset_above_band_gap_eV": 0.11, "onset_of_direct_absorption_at_10_per_μm_eV": 3.3, "direct_absorption_at_589_nm_per_μm": 0, "efficiency_of_an_ideal_solar_cell_0.5_μm_thick_by_direct_absorption_percent": 6.5}, "structure": {"cell": {"a": 14.28, "b": 7.595, "c": 7.309, "beta": 120.18}, "sites": [["K", "4i", 0.2471, 0, 0.6849], ["Ag", "4i", 0.4218, 0, 0.2864], ["Ge", "2a", 0, 0, 0], ["Br", "4i", 0.214, 0, 0.0903], ["Br", "8j", 0.0629, 0.2523, 0.3178]], "relaxed_in": "r²SCAN+rVV10", "starting_structure": "a calculated one from the Alexandria database"}, "ground_state": {"method": "r²SCAN+rVV10", "program": "dft", "energy_above_hull_meV_per_atom": 82, "magnetic_order": "none"}, "notes_on_the_results": {"notes": ["Every transition is moved up by 0.56 eV, which makes the least direct gap 2.77 eV, as in HSE06. The band gap in HSE06 is 2.69 eV, and without phonons nothing is absorbed between the two.", "The transition across r²SCAN+rVV10's least direct gap, at the zone-boundary point k = (0, 0, 0.5), is allowed: its Kane energy 2|p|²/m is 1.60 eV, as a mean over polarisations.", "Some polarisation reaches 1 per μm at 2.77 eV, and at 3.25 eV all of them do, a spread of 0.48 eV. The first polarisation lies at 48° from c and the last at 27° from c, 75° apart.", "Up to 10 eV, the mean ε₂, smoothed by 0.1 eV, has peaks of 4.7 at 4.9 eV, 3.5 at 6.2 eV and 3.7 at 8.7 eV.", "Sunlight (AM1.5G) offers 4.1 mA/cm² above the band gap of 2.69 eV, of which a film 500 nm thick on a mirror, with no reflection at its front, absorbs 3.0 by direct transitions. With only the radiative loss of a perfect absorber with that gap, a film's efficiency would be 6.5%."]}, "run_times": {"this_property": ["HSE06 single point with band energies (11 atoms, 30 k-points, bands at 4 k-points): 22 s on 16 vCPUs (Intel Xeon).", "r²SCAN+rVV10 single point with independent-particle optics (11 atoms, 48 k-points, 116 bands, k·p interpolation between the k-points): 1.7 min on 4 vCPUs (Intel Xeon).", "r²SCAN+rVV10 single point with independent-particle optics (11 atoms, 48 k-points, 1 k-point for the optics, 22 empty bands): 51 s on 4 vCPUs (Intel Xeon).", "Together these used 16 vCPU-minutes."]}}